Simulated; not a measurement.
{"formula": "Li2Co(SO4)2", "space_group": "P2_1/c", "property": "altermagnetism and spin splitting", "method": {"name": "r²SCAN+U (U = 2.3 eV on Co)", "program": "dft", "known_error": "Its classing of a given order agreed with a second analysis for all 137 antiferromagnets in our tests, and r²SCAN overstated the largest splitting by 40% in the one metal that we set against photoemission (Yang et al., arXiv:2405.12575)."}, "notes": ["These values belong to the calculated collinear order, which may well not be the real one, and another order would have others.", "A mean splitting is over a k-mesh with points where symmetry allows no splitting, which in our tests made it typically 5% too low, and can hide most of a small one.", "The remaining notes are on the crystal's structure and ground state.", "In our tests on oxides, the gap in r²SCAN with a U missed measured ones by 0.5 eV on average, and was about as often too wide as too narrow.", "r²SCAN+U can choose the wrong magnetic order, or give one to a crystal that really has none."], "caution": "Some of these results are doubtful; see the notes after them.", "values": {"is_altermagnet": true, "largest_spin_moment_within_a_sphere_μB": 2.65, "wave_type": "d", "mean_splitting_in_the_top_1_eV_of_filled_states_eV": 0.017, "mean_splitting_in_the_bottom_1_eV_of_empty_states_eV": 0.005, "largest_splitting_in_those_filled_states_eV": 0.165, "is_clearly_below_other_sorts_of_order": false, "best_other_order_less_best_altermagnet_meV_per_magnetic_atom": 0.4}, "measured": ["Measured: ordered moment 3.33 μB (for Co, 1.85 K, neutron powder diffraction)."], "structure": {"cell": {"a": 4.969, "b": 8.075, "c": 8.767, "beta": 121.43}, "sites": [["Li", "4e", 0.0057, 0.1342, 0.6008], ["Co", "2a", 0, 0, 0], ["S", "4e", 0.3377, 0.6966, 0.3022], ["O", "4e", 0.184, 0.5809, 0.1523], ["O", "4e", 0.2035, 0.6339, 0.7463], ["O", "4e", 0.2866, 0.6486, 0.4484], ["O", "4e", 0.318, 0.1997, 0.1267]], "relaxed_in": "r²SCAN+U (U = 2.3 eV on Co)", "starting_structure": "a calculated one from the Materials Project"}, "ground_state": {"method": "r²SCAN+U", "program": "dft", "energy_above_hull_meV_per_atom": 0, "magnetic_order": "antiferromagnetic"}, "notes_on_the_results": {"notes": ["In the calculated order, spins are parallel out to 4.97 Å, and opposed in all of the Co–Co pairs at 5.96 Å and in all at 6.12 Å. The real crystal's pattern can be another.", "It is an altermagnet, of d-wave type. No translation or inversion takes one spin's atoms to the other's, but a twofold screw rotation does. So the two spins' bands are split, with a sign that changes across two surfaces through Γ. Of the orders that were searched, the best that isn't an altermagnet lies within 0.5 meV per Co of it, which is too close to rank. That compares the best order of each sort on the structure and k-points of the search's rougher runs, and so leaves out what each gains by relaxing. An order that alternates from cell to cell is no altermagnet. For each of the 7 distinct ways to double the cell, the one that is most like this order was also run, with no atom moved from this order's own relaxed structure. The lowest of those, which alternates across the (100) planes, lies within 0.5 meV per Co of it, which is too close to rank. The energy that is given for the best other order counts the lowest of the doubled cells too.", "The splittings leave out spin–orbit coupling, and are between each band and the same band of the other spin at its k-point. The largest splitting found in the top 1 eV of the filled states is 0.17 eV, between −0.70 and −0.54 eV from the valence top, at a point near k = (0.2, 0.17, −0.37). Bands are paired in order of energy, which understates a splitting where they cross. Here k is in the reciprocal axes of the conventional cell."]}, "run_times": {"this_property": ["r²SCAN+U single point, 8 runs (spin-polarised): from 19 s (26 atoms, 64 k-points) to 65 s (52 atoms, 32 k-points) on 16 vCPUs (AMD EPYC), summing to 5.0 min."]}}